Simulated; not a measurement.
{"formula": "Bi12MnO20", "space_group": "C2", "property": "magnetocrystalline anisotropy and orbital moments", "method": {"name": "r²SCAN with spin–orbit coupling, in the projected form, by second variation", "program": "dft", "known_error": "Our tests hardly cover such a crystal, and so don't give its error. r²SCAN has no unique form for spins that can tilt. On 60 random magnets with small cells, in the DFT code but with older PAW data and coarser k-meshes, the spin–orbit part in its multicollinear form, which we trust less, differed from the projected form's by a median of 21%, and had the other sign for 6. In the projected form, second variation came within 10% of self-consistent runs for 56 of the 58 of those that had both."}, "notes": ["These values belong to the calculated collinear order, which may well not be the real one, and another order would have others.", "With so heavy an element, second variation can be a third off a self-consistent result.", "An element's sites are numbered as they come in the structure.", "The remaining notes are on the crystal's structure and ground state.", "In our tests on oxides, the gap in r²SCAN with a U missed measured ones by 0.5 eV on average, and was about as often too wide as too narrow.", "r²SCAN+U can choose the wrong magnetic order, or give one to a crystal that really has none."], "caution": "Some of these results are doubtful; see the notes after them.", "structure": {"cell": {"a": 14.441, "b": 10.194, "c": 10.191, "beta": 134.83}, "sites": [["Bi", "4c", 0.0167, 0, 0.3354], ["Bi", "4c", 0.019, 0.648, 0.7005], ["Bi", "4c", 0.1744, 0.3089, 0.8511], ["Bi", "4c", 0.1761, 0.1439, 0.1942], ["Bi", "4c", 0.1786, 0.5048, 0.1616], ["Bi", "4c", 0.1881, 0.343, 0.5124], ["Mn", "2a", 0, 0.8256, 0], ["O", "4c", 0.0092, 0.4593, 0.258], ["O", "4c", 0.014, 0.1892, 0.7645], ["O", "4c", 0.0999, 0.9261, 0.0028], ["O", "4c", 0.1093, 0.7437, 0.2239], ["O", "4c", 0.1312, 0.071, 0.6204], ["O", "4c", 0.1351, 0.5761, 0.6473], ["O", "4c", 0.1955, 0.6336, 0.002], ["O", "4c", 0.197, 0.0244, 0.3955], ["O", "4c", 0.2463, 0.3166, 0.3765], ["O", "4c", 0.2457, 0.3399, 0.1115]], "relaxed_in": "r²SCAN+U (U = 1.7 eV on Mn)", "starting_structure": "a measured one from the Crystallography Open Database"}, "values": {"anisotropy_constant_MJ_per_m3": 0.045, "anisotropy_energy_meV_per_magnetic_atom": 0.15, "easy_axis": "b", "hard_axis": "[1 0 −0.61]", "direction_is_clear_of_the_known_error": null, "spin_magnetisation_T": 0.07, "orbital_moments_μB": {"spins along b": {"Mn": -0.031, "O3": 0.003}, "spins along [0.62 0 1]": {"Mn": -0.022, "O3": 0.004}}}, "ground_state": {"method": "r²SCAN+U", "program": "dft", "energy_above_hull_meV_per_atom": 23, "magnetic_order": "ferromagnetic", "kind_of_order_is_decided_in_this_method": false}, "notes_on_the_results": {"notes": ["These values may be far off, even in sign, since it is an insulator whose Mn has 3 of one spin's d orbitals, and none of the other's, over 80% full, but doesn't lie in an octahedron of anions.", "Spin–orbit coupling is added to the collinear state by second variation. In r²SCAN the spin moments within atomic spheres are Mn 2.24, O4 0.06 μB. This calculation leaves out the U, so its moments and gap differ from the ground state's. Without spin–orbit coupling, and on a rough k-mesh, the gap is about 1.1 eV.", "The easiest direction comes out as b. Spins along [0.62 0 1] cost 0.150 meV per magnetic atom more, and along [1 0 −0.61], the hardest, 0.700. The barrier between the first two is K = 0.045 MJ/m³, to within about 0.010 from the k-points and their smearing. In our tests on insulators semilocal functionals have missed by as much as this K, so which direction is easiest is in some doubt.", "In meV per magnetic atom, the energy along [0.62 0 1] less that along b is made of +0.154 from spin–orbit coupling in second variation and −0.005 from the dipolar fields between the atoms (without a sample's shape). Half the change in each element's spin–orbit energy is Bi −0.047, Mn +0.205, O −0.017. That splits what two elements cause together equally between them, and would add up to the first part if second order were exact.", "Orbital moments are means over a site's atoms, projected on orthogonalised (Löwdin) atomic orbitals, in second variation, and positive where parallel to the atom's spin.", "The anisotropy field 2|K|/M would be 1.72 T and the hardness 3.62, but no field, magnetic hardness or energy product is given as a value where μ₀M is under 0.2 T.", "The dipolar part is summed over the spin density of the run without spin–orbit coupling. It leaves out each atom's field on itself, taking an atom to be all the points that lie nearest to it. With touching spheres as the atoms, it would be +0.000 meV per magnetic atom, in place of −0.005.", "In its projected form, r²SCAN sees the spin density only along the direction that is being tested, so a tilt of the spins away from that direction has no exchange field.", "The finest k-mesh has 216 points, with a smearing of 0.05 eV. The directions are compared by their free energies at that smearing. The PAW data and the cutoff, of 594 eV, are the defaults of the DFT code.", "The anisotropy is for 0 K, and includes the dipolar energy. We haven't tested the orbital moments against measurements. The anisotropy belongs to the distorted crystal, and can be quite different in space group I23, with which the relaxation began.", "The remaining notes are on the crystal's structure and ground state.", "An atom of Mn has a shortest bond of 1.75 Å, against 1.91 in the starting structure. So it may have ended in a lower spin state than the real crystal's, and then the structure, moments and gap aren't the real one's.", "The crystal's relaxation began in space group I23 with 33 atoms in the primitive cell, and didn't keep that symmetry.", "The magnetic order is undecided, since the lowest states are too close to rank with confidence. The spins lie 8.8 Å or more apart and hardly couple, so they would be paramagnetic at all but the lowest temperatures.", "The gap depends on the order: in r²SCAN+U and on the same k-points, another state, with opposed spins and no net moment, has a gap that is 0.06 eV wider."]}, "run_times": {"this_property": ["r²SCAN single point (33 atoms, 3×3×3 k-mesh, spin-polarised): 2.2 min on 8 vCPUs (Intel Xeon).", "NumPy and SciPy, dipolar sum over the spin density: 51 s on 8 vCPUs (Intel Xeon).", "r²SCAN single point with force-theorem magnetic anisotropy, continued from the converged state (33 atoms, 3×3×3 k-mesh, 6×6×6 k-mesh for the non-self-consistent bands, spin-polarised): 19 min on 8 vCPUs (Intel Xeon).", "Together these used 2.9 vCPU-hours."]}}